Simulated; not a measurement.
{"formula": "La2Mg4IrPt", "space_group": "Amm2", "property": "orbital make-up of the electronic states", "method": {"name": "r²SCAN, with Löwdin's projections of the states", "program": "our DFT code", "known_error": "In our tests on 61 crystals, our DFT code and VASP agreed within 0.05 eV on a centre and 1 point on a share nine times in ten, but another choice of orbitals often changes a share by 10 to 60% of itself, and typically moves a centre by 0.1 eV, or by 0.3 for an early metal's d and 0.7 for a metal's p."}, "notes": ["Our DFT code projects the states on free atoms' orbitals, made orthogonal by Löwdin's method, and our own script averages over energy, so counts and shares are approximate.", "A shell's centre is the mean energy of the middle 80% of its filled states, over all its element's atoms, and its marks are the means around their 10% and 90% points. Its count includes its share of the bonds, so a formally empty shell has one too.", "Energies are from the Fermi level, and states are counted down to −12 eV, or −17 for La 5d. A shell may have gaps between its marks, so its centre is a mean and needn't be a level. Weight in a distant band can pull a mark far out, and the centre too.", "Densities of states are of both spins, and are converged to about 5%, except beside narrow peaks and in dips. Those at the Fermi level are averaged over about 0.1 eV, so beside a steep edge they take in its tail.", "The d shell of La is wide enough to take in part of the neighbours' states, so its weight in the filled states and at the Fermi level can be too high.", "The f shell of La is empty in the free atom, so its count is mixed in from other states, and its weight in the filled states and at the Fermi level depends much on the projection.", "These states are calculated without spin–orbit coupling, which would split Ir 5d and Pt 5d."], "caution": "Some of these results are doubtful; see the notes after them.", "structure": {"cell": {"a": 8.397, "b": 4.238, "c": 10.427}, "sites": [["La", "2a", 0, 0, 0], ["La", "2b", 0.5, 0, 0.1245], ["Mg", "4c", 0.1916, 0, 0.7207], ["Mg", "4c", 0.3028, 0, 0.4055], ["Ir", "2a", 0, 0, 0.2897], ["Pt", "2b", 0.5, 0, 0.8368]], "relaxed_in": "r²SCAN", "starting_structure": "a calculated one from the Open Quantum Materials Database"}, "values": {"filled_shells": {"La 5d": {"electrons_per_atom": 2.6, "centre_eV": -2.1, "lower_mark_eV": -4.2, "upper_mark_eV": -0.3}, "La 4f": {"electrons_per_atom": 0.2, "centre_eV": -1.63, "lower_mark_eV": -3.6, "upper_mark_eV": -0.2}, "Ir 5d": {"electrons_per_atom": 8.5, "centre_eV": -2.31, "lower_mark_eV": -3.2, "upper_mark_eV": -1.3}, "Pt 5d": {"electrons_per_atom": 9.2, "centre_eV": -3.49, "lower_mark_eV": -4.1, "upper_mark_eV": -2.6}}, "states_at_the_fermi_level_per_eV_per_atom": 0.58, "mean_states_per_eV_per_atom_in_ranges_from_the_fermi_level": {"−1.5 to 0 eV": 0.47, "−0.3 to 0 eV": 0.61, "0 to 0.3 eV": 0.51, "0 to 1.5 eV": 0.57}, "shares_at_the_fermi_level_percent": {"La 5d": 42, "Ir 5d": 8, "La 4f": 6, "Pt 5d": 3, "the rest": 41}, "states_at_the_fermi_level_per_eV_per_atom_of_its_element": {"La 5d": 0.97, "La 4f": 0.13, "Ir 5d": 0.37, "Pt 5d": 0.14}}, "ground_state": {"method": "r²SCAN", "program": "our DFT code", "energy_above_hull_meV_per_atom": 1, "magnetic_order": "none"}, "notes_on_the_results": {"notes": ["Within 1.5 eV of the Fermi level the density of states, per eV and atom and averaged over about 0.1 eV, is highest (0.84) at +1.05 eV. It stays above half of that from −0.88 to +1.33 eV. Within 1.5 eV of the Fermi level it is lowest (0.26) at −1.30 eV.", "The rest of the states lies in shells that aren't named, such as most elements' outer s, or in no orbital, as between the atoms. At the Fermi level it is so large that the named shells are a poor description. Most metals' empty p shells aren't projected on, so their neighbours' counts and shares take in part of that weight."]}, "run_times": {"this_property": ["Our DFT code, r²SCAN single point with density of states (8 atoms, 405 k-points, 2,312-point k-mesh for the density of states): 44 s on 16 vCPUs (AMD EPYC)."]}}